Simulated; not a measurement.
{"fragment": "SiH3CH3", "formula": "SiCH6", "covered_by": "iPr-dad*, 1 in the cell, or 0.6 a nm²", "abbreviations": {"iPr-dad": "1,4-diisopropyl-1,4-diazabutadiene, C8H16N2"}, "face": "NiSi(111)", "about": "Part of a network of reactions for the thermal atomic layer deposition of NiSi on itself. The slab was cut from the crystal at rev-vdW-DF2's lattice (a = 5.156, b = 3.364, c = 5.600 Å), and is 8.2 Å thick, with its lowest 57% of atoms held and Ni and Si outermost. In rev-vdW-DF2 it had the lowest surface energy, by only 1 to 3%, of 39 endings of 9 low-index faces that aren't polar, each in its smallest cell, at chemical potentials midway between those of the film's equilibria with its two neighbouring solids. In rev-vdW-DF2's tests of this slab with Cl, CO and an adatom, a finer k-mesh than the energies' moved an energy of adsorption by up to 0.01 eV (0.8%), a wider cell (where the site was the same) by 0.009 eV (0.7%), and more held layers by 0.03 eV (2.3%), where the percentages are of those energies' mean size.", "method": "Plane-wave PAW DFT in our DFT code. rev-vdW-DF2 made the structures and vibrations, from starts that learned potentials proposed, and r²SCAN+rVV10, optB88-vdW and RPBE are single points on those structures. optB88-vdW is close kin to rev-vdW-DF2, so their agreement shows little. RPBE has no dispersion, so it binds large fragments too weakly, to the slab and to each other. A star marks what is adsorbed. Energies are electronic, with no zero-point energy unless they say so. PET-MAD ran with D3 dispersion. The slab is Ni56Si64, with its lowest 68 atoms held, in a cell of 1.54 nm² by 27.5 Å, with a dipole correction. Its k-mesh is 2×2 shifted for structures and 3×3 shifted for energies, which are extrapolated from a Gaussian smearing of 0.2 eV. Each energy had a search for lower electronic states. rev-vdW-DF2's also tested for a magnet, and the other methods have spin only where it found one. In a bond or a structure the slab's atoms are marked (s) and the layer's (l), and z is from the slab's highest atom under the layer alone. Atoms count as bonded within 1.22 times the sum of their covalent radii plus 0.1 Å, and hollows of different stacking aren't told apart. Wavenumbers are with the slab held still, so by the reduced mass the stretch of a bond to one of its atoms is too low, by up to about half where that atom is much the lighter. The layer is held still too, so the stretch of a heavy atom's bond to one of its light atoms can be several times too low. The layer's copies are spectators, and whatever the equation names is added to them. Every structure has that same count, which stay whole on the slab but are arranged anew, and its energy is taken against the layer alone, as its own search arranged it, which needn't be the lowest way. What is added can squeeze the spectators into the rest of a small cell, which can cost more than on a wide face at this coverage. Only a metal atom that is added, bare or in a complex, may bond to spectators, and not if one of its ligands is their like. Any other bond to one counts as another species, and so as another step. Whether such a layer would form, or last at a process's temperature, isn't tested here.", "the_layer_alone_in_rev-vdW-DF2": {"copies_by_their_bonds": {"C to 1 Si; N to 1 Si (×2)": 1}}, "known_errors": ["Against 9 binding energies of H, O and small molecules on Ru, Rh and Ir, derived from measurements, the mean absolute error was 0.33 eV (29% of the mean size) in rev-vdW-DF2, 0.49 (43%) in r²SCAN+rVV10, 0.33 (29%) in optB88-vdW and 0.29 (25%) in RPBE. In rev-vdW-DF2, all of them were too strong. RPBE's error is mostly that of NH₃ and two alkanes, which it binds too weakly or not at all. In rev-vdW-DF2, 7 differences between them of over 0.2 eV (0.61 on average) were 25% off, and 100% had the right sign. So rev-vdW-DF2 missed our pass mark (0.2 eV and 25%, with differences under 50% off and 85% right in sign). Trends between faces are barely tested. No measured case had a halogen, a precursor or a large ligand, or was on Mo or a compound.", "That check is of clean faces. Among spectators only two values were checked, water's binding among O on Ru and CO's barrier to burning among O on Rh (with 0.44 of a layer, against the measured 0.5), and the mean absolute error was 0.18 eV (20% of the mean size) in rev-vdW-DF2, 0.33 (37%) in r²SCAN+rVV10, 0.18 (21%) in optB88-vdW and 0.27 (30%) in RPBE. These are too few for a pass.", "A lower arrangement may exist. A fragment that is no step's reactant has seldom had such a start.", "Of 161 random states and tops on covered faces, a search twice as long from another seed found one lower by over 0.1 eV for 29 (18%), by 1.12 eV at most, and only a higher one for 25. It found one for 1 of the 2 that had none.", "In 14 random cases with no spin in the narrower cells, VASP's r²SCAN+rVV10 gave the saddles' heights over their two ends within 0.008 eV of this program's on average (1.0% of their mean size), and 0.04 eV at worst."], "search": "The learned potential PET-MAD relaxed 56 starts, and then 32 changes to the lowest. The starts brought the free molecule down onto the layer or into a hole in it, or took its poses from the clean face, so a lower form may lie behind a barrier. Some were set aside, as it broke up (3 starts). Another learned potential relaxed the lowest again. DFT relaxed 5 of the proposed structures.", "reaction": "SiH3CH3(g) → SiH3CH3*", "its_energy_eV": {"covered": {"rev-vdW-DF2": -0.39, "r²SCAN+rVV10": -0.39, "optB88-vdW": -0.46, "RPBE": 0.17, "range": "0.63 eV, 179% of their mean size (0.07 eV without RPBE)", "signs": "differ, but only by RPBE's"}, "clean": {"rev-vdW-DF2": -0.38, "r²SCAN+rVV10": -0.42, "optB88-vdW": -0.42, "RPBE": 0.15}}, "rise_from_the_clean_face_eV": {"rev-vdW-DF2": -0.01, "r²SCAN+rVV10": 0.03, "optB88-vdW": -0.04, "RPBE": 0.02, "range": "0.07 eV, of values near zero (0.07 eV without RPBE)", "signs": "too near zero to tell"}, "in_rev-vdW-DF2": {"bonded": "no bond to the slab", "bonded_on_the_clean_face": "no bond to the slab", "bonds_to_the_slab_Å": "none, and the nearest contact is 2.39 Å", "own_bonds_Å": {"C1–H2": 1.1, "C1–H3": 1.1, "C1–H4": 1.1, "C1–Si5": 1.88, "Si5–H6": 1.49, "Si5–H7": 1.51, "Si5–H8": 1.5}, "bader_charge_e": -0.03, "bader_charges_e": {"C1": -0.73, "H2": 0.02, "H3": 0.01, "H4": 0.02, "Si5": 2.64, "H6": -0.66, "H7": -0.66, "H8": -0.67}, "work_function_eV": {"the_layer_alone": 3.88, "with_it": 3.84}, "wavenumbers_cm-1": "22 35 45 67 89 121 203 502 508 683 841 847 880 893 923 1237 1402 1406 1990 2129 2148 2935 3011 3014", "to_the_nearest_spectators_Å": ["Si5–H(l) 3.87"], "structure_Å": "C1 0.00 0.00 3.16; H2 1.02 -0.28 2.85; H3 0.05 0.42 4.18; H4 -0.35 0.79 2.48; Si5 -1.15 -1.48 3.11; H6 -2.56 -1.10 3.40; H7 -1.10 -2.15 1.75; H8 -0.72 -2.52 4.10; H(l) -3.67 -4.38 3.58"}, "notes": ["Some of the clean face's values are from a cell of another width."], "doubts": ["Some of these results are doubtful; see the notes after them."], "notes_on_the_results": {"doubts": ["In rev-vdW-DF2 1 of 5 starts of SiH3CH3* didn't stay as they were. The lowest of those became SiH2CH3* + H*, 0.11 eV below the given state, which may be short-lived."]}, "run_times": ["a search for a fragment's layers with the learned potential PET-MAD (276 atoms): 7,691 s on 16 vCPUs (AMD EPYC).", "anneals by molecular dynamics, and relaxations with a learned potential, and not DFT (146 atoms): 81 s on one shared H100.", "relaxations with a learned potential, and not DFT, 2 runs (146 to 154 atoms): 2 to 3 s each on one shared H100.", "rev-vdW-DF2 relaxation of a slab in our DFT code, 9 runs (146 to 154 atoms): 213 to 1,425 s each on 16 vCPUs (AMD EPYC, Intel Xeon).", "rev-vdW-DF2 single point on a slab in our DFT code, with a search for lower electronic states, 3 runs (146 to 154 atoms): 67 to 1,624 s each on 16 vCPUs (AMD EPYC, Intel Xeon).", "a search for a fragment's poses with the learned potential PET-MAD (128 atoms): 429 s on 16 vCPUs (Intel Xeon).", "a search for a fragment's poses among spectators with the learned potential PET-MAD (154 atoms): 498 s on 16 vCPUs (AMD EPYC).", "r²SCAN+rVV10 single point on a slab in our DFT code, with a search for lower electronic states, 2 runs (146 to 154 atoms): 297 to 491 s each on 16 vCPUs (AMD EPYC).", "optB88-vdW single point on a slab in our DFT code, with a search for lower electronic states, 2 runs (146 to 154 atoms): 128 to 136 s each on 16 vCPUs (AMD EPYC, Intel Xeon).", "RPBE single point on a slab in our DFT code, with a search for lower electronic states, 2 runs (146 to 154 atoms): 86 to 237 s each on 16 vCPUs (AMD EPYC, Intel Xeon).", "rev-vdW-DF2 force constants of an adsorbate by finite differences in our DFT code, 2 runs (154 atoms): 571 to 679 s each on 16 vCPUs (AMD EPYC)."]}